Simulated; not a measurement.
{"formula": "KSb4O6I", "space_group": "P6/mmm", "property": "band gap", "method": {"name": "HSE06, without phonons or spin–orbit coupling, but for the values that name the coupling", "program": "dft", "known_error": "In our tests on 31 oxides and halides of Zn, Cd, Ga, In, Ge, Sn or Sb, HSE06's gap was nearly always narrower than the measured one, by 0.55 eV on average."}, "notes": ["The change that spin–orbit coupling makes to the gap is from HSE06 made self-consistent with it."], "structure": {"cell": {"a": 5.771, "c": 9.588}, "sites": [["K", "1a", 0, 0, 0], ["Sb", "4h", "1/3", "2/3", 0.2836], ["O", "6i", 0.5, 0, 0.1732], ["I", "1b", 0, 0, 0.5]], "relaxed_in": "r²SCAN", "starting_structure": "a calculated one from the Alexandria database"}, "values": {"band_gap_eV": 3.36, "gap_type": "indirect", "valence_top_at": "L", "conduction_bottom_at": "Γ", "least_direct_gap_eV": 3.7, "least_direct_gap_at": "Γ", "band_gap_with_spin_orbit_eV": 3.21, "least_direct_gap_with_spin_orbit_eV": 3.57}, "ground_state": {"method": "r²SCAN", "program": "dft", "energy_above_hull_meV_per_atom": 45, "band_gap_eV": 2.86, "band_gap_with_spin_orbit_eV": 2.72, "magnetic_order": "none"}, "run_times": {"this_property": ["HSE06 single point with band energies, 2 runs (12 atoms): 25 s (18 k-points, bands at 1 k-point) and 27 s (48 k-points, bands at 5 k-points) on 16 vCPUs (Intel Xeon).", "HSE06+SOC single point with band energies (12 atoms, 18 k-points, bands at 1 k-point): 66 s on 16 vCPUs (Intel Xeon).", "Together these used 31 vCPU-minutes."]}}